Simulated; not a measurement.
{"formula": "CuWO4", "space_group": "P-1", "property": "surface energy and band edges", "of": {"face": "(1 1 0)", "termination": "O, with WO at 1.85 Å beneath it as cut"}, "method": {"name": "r²SCAN on a slab, with HSE06 for the band edges that are marked so", "program": "dft", "known_error": "Magnets with a gap are untested, and on ten faces of other crystals ionisation energies were on average 0.8 eV too low in r²SCAN and 0.4 eV off in HSE06, and up to 1.7 and 1.1 too low."}, "notes": ["The slab was started in the crystal's magnetic order, and no other was tried at the face.", "The moments are sizes, for each element's outermost atoms, however deep those lie. Each is within a sphere whose radius is about 0.4 of its atom's shortest bond, so a change in that bond at the face changes the value by that alone.", "The cut isn't flat, but goes round some atoms.", "The cut breaks 5.0 Cu–O (2.31 Å) and 5.0 W–O (2.05 Å) bonds per nm², for the two new faces together.", "The slab's atoms weren't shaken in DFT, so any distortion that orders the orbitals at the face may have been missed. In our tests with a U on six faces whose ions have a choice of orbitals, shaking lowered two surface energies, by 12 and 23%.", "The slab is bare and stoichiometric. A learned potential (PET-OMat) chose its cut and starting positions, from which r²SCAN relaxed it, with its middle held. A reconstruction may have been missed.", "The values leave out spin–orbit coupling.", "The remaining notes are on the crystal's structure and ground state.", "A crystal with this formula and space group has been made, but this one began from another, predicted structure, and needn't have the same arrangement of atoms.", "r²SCAN can choose the wrong magnetic order, or give one to a crystal that really has none."], "caution": "Some of these results are doubtful; see the notes after them.", "structure": {"cell": {"a": 4.912, "b": 5.89, "c": 6.534, "alpha": 74.04, "beta": 91.72, "gamma": 70.98}, "sites": [["Cu", "2i", 0.1516, 0.2895, 0.1913], ["W", "2i", 0.3284, 0.3462, 0.6414], ["O", "2i", 0.0522, 0.2828, 0.4793], ["O", "2i", 0.1513, 0.3783, 0.8838], ["O", "2i", 0.4145, 0.957, 0.2545], ["O", "2i", 0.4515, 0.4478, 0.3432]], "relaxed_in": "r²SCAN", "starting_structure": "a calculated one from the Alexandria database", "slab": {"atoms": 120, "thickness_A": 21.5, "surface_cell": {"a": 6.32, "b": 12.83, "gamma": 102.0}}}, "values": {"surface_energy_J_per_m2": 0.27, "ionisation_energy_eV": 7.75, "electron_affinity_eV": 6.08, "ionisation_energy_hse06_eV": 8.88, "electron_affinity_hse06_eV": 4.98, "gap_at_face_eV": 1.67, "tensile_surface_stress_averaged_over_directions_N_per_m": -0.7, "outer_atoms_move_out_from_slab_middle_A": {"O": -0.4}, "moment_within_spheres_of_topmost_atoms_μB": {"Cu": 0.67}, "their_moment_within_spheres_in_the_crystal_μB": {"Cu": 0.67}}, "ground_state": {"method": "r²SCAN", "program": "dft", "energy_above_hull_meV_per_atom": 45, "magnetic_order": "antiferromagnetic"}, "notes_on_the_results": {"notes": ["Relaxing moves O atoms by up to 1.1 Å, so the values are of a face that has rearranged, and may no longer end as it was cut.", "Another cut of this face gives 0.27 J/m².", "The remaining notes are on the crystal's structure and ground state.", "Another structure of this formula, a measured one (COD 2101692) in space group P-1 too but with its atoms arranged differently, lies 40 meV per atom below the crystal.", "Without a U, the gap in r²SCAN of a compound with moments on an open d shell can be several times too narrow."]}, "run_times": {"this_property": ["The learned potential PET-OMat, first guess at the structure, which DFT may not use (24 atoms): 9 s on 4 vCPUs (AMD EPYC).", "The learned potential PET-OMat, screening and relaxations of candidate slabs, 4 runs: from 80 s (at most 96 atoms, 1 face) to 8.8 min (at most 96 atoms, 13 faces) on 16 vCPUs (AMD EPYC), summing to 22 min.", "r²SCAN relaxation in a fixed cell, 10 runs (spin-polarised, cell with vacuum): from 47 s (24 atoms, 12 k-points, 6 steps) to 6.5 min (120 atoms, 6 k-points, 7 steps) on 16 vCPUs (Intel Xeon), summing to 32 min.", "r²SCAN single point, 18 runs (spin-polarised): from 17 s (24 atoms, 48 k-points) to 5.7 min (120 atoms, 8 k-points, cell with vacuum) on 16 vCPUs (Intel Xeon), summing to 31 min.", "r²SCAN single point with band energies, 6 runs (spin-polarised): from 8 s (24 atoms, 24 k-points, bands at 1 k-point) to 7.0 min (120 atoms, 8 k-points, bands at 17 k-points, cell with vacuum) on 16 vCPUs (Intel Xeon), summing to 29 min.", "HSE06 single point with band energies (24 atoms, 24 k-points, bands at 6 k-points, spin-polarised): 82 s on 16 vCPUs (Intel Xeon).", "HSE06 single point, 5 runs (spin-polarised, cell with vacuum): from 2.7 min to 4.7 min (both of those: 72 atoms, 2 k-points) on 16 vCPUs (Intel Xeon), summing to 16 min.", "Together these used 35 vCPU-hours.", "These runs were for 5 cuts of its faces together."]}}